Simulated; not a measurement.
{"material": "amorphous SiO₂/largely crystalline HfO₂ with an oxide layer of 75% Pm and 25% Eu", "family": "dipole layers between amorphous silica and largely crystalline hafnia", "design": {"dopant": "Eu", "codopant": "Pm", "share": 75}, "added_cations_1e14_per_cm2": {"Eu": 1.81, "Pm": 5.44}, "method": "Learned potentials made this structure. NEP89 quenched the two films, and PET-MAD relaxed them, and then, with every mass set to 25 u, melted the middle of the stack at 5000 K, held it at 3200 K for 4.5 ps, cooled it to 1400 K in 9 ps and then to 100 K, and relaxed it. r²SCAN in VASP at 420 eV (PAW, Γ point, dipole correction) then relaxed it for up to 12 steps, towards 0.12 eV/Å. Atoms tagged 0 stayed where the potentials put them, and those tagged 2 moved as one body. A threshold shift is the vacuum step of a blank, which is the same stack with a layer of HfO₂, less this stack's. The learned potential is poor for open 4f shells, so it melted Y in place of Eu, and only the DFT relaxation tells the two apart. There Eu is trivalent, with its 4f electrons held in the core, so their levels are left out of the gap. The learned potential is poor for open 4f shells, so it melted La in place of Pm, and only the DFT relaxation tells the two apart. There Pm is trivalent, with its 4f electrons held in the core, so their levels are left out of the gap. Our DFT code has no PAW file of Eu, Gd or Yb with 4f in the core, so VASP calculated these cells. The undoped ones are our DFT code's.", "check_against_measurements": "This method missed its check: for six elements, differences between mean shifts were 0.32 V off, where 0.25 was allowed and predicting no change gives 0.44. That supports a large change's direction, and not its size. The other quantities are unchecked. No measured shift was compared for Eu. No measured shift was compared for Pm.", "limits": "There is no silicon channel, gate metal or fixed charge, and the layer was put at the interface by hand. The potentials have no explicit long-range electrostatics. PET-MAD's energies favour large dipoles more than r²SCAN's do, so it probably exaggerates differences between layers. The slab's free faces can set its gap. The melt's height is fixed by an assumed volume for each oxide, which the added thickness mostly repeats.", "note": "This is one small glass. Its step scatters from glass to glass by 0.6 to 1.2 V, depending on the layer, so only the mean of many is a prediction. A state's shares are of its weight inside VASP's PAW spheres, and another division would give other shares.", "caution": "Some of these results are doubtful; see the notes after them.", "zero_of_the_shifts": "The blank only adds HfO₂ to HfO₂, which should shift nothing, yet its vacuum step lies 0.26 ± 0.05 V from that of the stack with no layer, for an unknown cause. So the zero of these shifts is unsure by about that much, and those from the blank were mostly more negative than the measured ones.", "threshold_shift_of_all_cells_V": {"mean": -0.5, "standard_error": 0.063, "cells": 128, "mean_from_the_stack_with_no_layer": -0.236}, "r2SCAN": {"vacuum_step_hafnia_less_silica_eV": -1.242, "slab_gap_eV": 4.089, "highest_filled_state_shares": {"O": 0.89, "Si": 0.0, "Hf": 0.02, "Pm": 0.01, "Eu": 0.07}, "lowest_empty_state_shares": {"O": 0.13, "Si": 0.0, "Hf": 0.87, "Pm": 0.0, "Eu": 0.0}, "threshold_shift_V": 0.695, "largest_force_left_eV_per_angstrom": 0.536, "dopants": {"Eu": {"effective_coordination_number": 6.25, "oxygen_bond_angstrom": 2.399, "share_of_its_oxygens_on_Si": 0.23, "share_of_its_oxygens_on_Hf": 0.77}, "Pm": {"effective_coordination_number": 5.6, "oxygen_bond_angstrom": 2.359, "share_of_its_oxygens_on_Si": 0.48, "share_of_its_oxygens_on_Hf": 0.56}}, "Si_O_Si_bridges": 41, "oxygens_on_one_Si": 14, "O_O_bonds": 0}, "structure_from_the_learned_potentials": {"cell_angstrom": [10.5, 10.5, 29.0], "elements": "O O Si Si O O O O O Si O O O Si Si Si O O Si O Si O O Si O Si O Si O O O O O O O Si Si O Si O Si Si Si O O O Si Si O Si O O O O Si O O Si O O O O O O Si O O O O O Si O Hf O O O O Hf Hf Hf O O O O O Hf O Hf O Hf O O O O Hf Hf O O Hf O O O Hf Hf Hf O O O O Hf O O Hf O O Hf Hf O O O O O O O O Hf O Hf O O O O Hf O O O Hf Hf O Hf O O Hf O O Pm Pm O O Eu O O Eu Pm O O Pm O O O O O Pm Pm", "tags": "01011100010100111110101100111011011000000010000101000001101110110101001122121222111121212111222212121112122211222112112212211112111212212221121211111111111111111111", "positions_angstrom": [[4.548, 9.423, 6.299], [9.822, 3.373, 9.404], [1.286, 8.733, 8.908], [0.131, 1.986, 9.809], [3.721, 1.486, 13.273], [2.541, 9.257, 12.654], [8.358, 1.677, 8.469], [8.595, 7.397, 7.763], [8.01, 4.345, 7.574], [4.642, 7.088, 10.175], [7.079, 8.586, 5.81], [9.716, 0.852, 10.494], [4.397, 6.359, 8.686], [4.321, 5.8, 7.19], [6.342, 9.118, 11.791], [8.278, 8.225, 17.41], [9.1, 8.735, 10.049], [8.304, 4.106, 11.928], [9.307, 5.344, 11.589], [0.946, 1.65, 8.451], [9.37, 7.361, 9.227], [2.76, 8.645, 8.221], [5.895, 1.281, 9.671], [3.967, 2.89, 12.49], [8.089, 6.135, 5.583], [7.242, 4.876, 6.23], [6.914, 8.053, 12.849], [4.29, 1.54, 9.769], [3.289, 7.899, 10.682], [6.336, 0.711, 5.327], [3.636, 0.162, 10.382], [5.056, 3.775, 13.224], [6.229, 2.314, 7.367], [5.775, 8.279, 10.452], [2.538, 3.752, 12.617], [0.662, 1.818, 6.84], [0.393, 9.435, 6.233], [3.767, 2.085, 8.301], [6.037, 2.273, 5.769], [2.039, 2.406, 6.265], [8.977, 3.139, 8.038], [6.831, 1.205, 8.367], [2.804, 9.439, 11.073], [0.237, 0.528, 5.934], [6.647, 10.227, 7.746], [4.456, 2.57, 5.628], [3.451, 2.866, 6.884], [9.098, 9.972, 11.107], [1.895, 8.942, 5.792], [1.002, 3.478, 12.084], [9.952, 2.892, 6.756], [6.951, 3.549, 5.258], [3.434, 4.455, 7.166], [9.718, 8.455, 5.64], [8.378, 7.651, 6.175], [4.137, 2.683, 10.894], [1.24, 2.444, 10.875], [3.227, 8.516, 6.647], [7.482, 10.21, 11.34], [0.424, 4.929, 11.618], [2.891, 5.645, 17.219], [3.613, 6.975, 6.319], [4.043, 10.018, 15.029], [4.805, 5.955, 11.306], [6.135, 9.835, 6.249], [8.95, 6.087, 10.148], [0.512, 7.299, 9.085], [9.027, 6.367, 12.802], [0.296, 9.447, 7.846], [5.799, 5.492, 6.623], [4.837, 0.444, 13.93], [1.371, 9.534, 10.295], [1.536, 0.254, 22.213], [5.371, 9.008, 21.734], [5.993, 5.181, 17.312], [0.168, 0.258, 23.686], [0.906, 1.981, 17.487], [9.373, 2.003, 23.313], [1.535, 7.254, 22.212], [9.373, 9.002, 23.316], [1.554, 7.328, 20.083], [1.137, 0.199, 20.189], [2.885, 1.744, 19.173], [4.687, 6.58, 14.301], [5.416, 7.257, 23.692], [1.2, 6.296, 16.183], [8.228, 0.253, 23.741], [6.032, 5.495, 19.335], [2.648, 2.004, 21.929], [9.938, 5.156, 19.681], [7.32, 4.202, 14.942], [4.259, 9.562, 18.394], [0.168, 7.256, 23.686], [8.228, 3.754, 23.74], [4.12, 9.002, 23.317], [6.784, 7.254, 22.218], [0.136, 2.852, 13.259], [0.12, 5.51, 21.728], [4.603, 2.403, 19.769], [7.896, 2.004, 21.93], [5.634, 1.94, 18.18], [1.309, 0.278, 15.465], [7.722, 2.054, 19.023], [1.535, 3.754, 22.212], [5.716, 9.012, 19.518], [8.227, 7.253, 23.742], [5.416, 0.256, 23.69], [7.897, 5.505, 21.929], [6.732, 8.528, 17.805], [8.225, 4.875, 16.654], [7.898, 9.003, 21.93], [5.416, 3.756, 23.692], [4.12, 5.503, 23.318], [1.382, 3.976, 20.051], [3.52, 2.332, 16.16], [4.121, 2.002, 23.319], [10.121, 0.45, 16.803], [6.684, 7.252, 20.162], [0.121, 9.008, 21.729], [5.37, 5.508, 21.734], [6.632, 3.569, 20.089], [0.168, 3.755, 23.684], [2.975, 3.755, 23.74], [9.357, 0.824, 18.71], [4.173, 4.304, 19.522], [0.695, 2.039, 19.462], [0.672, 7.718, 14.63], [6.785, 0.253, 22.218], [6.64, 0.3, 20.032], [1.024, 9.644, 17.788], [2.613, 7.99, 16.116], [2.976, 0.253, 23.74], [2.676, 5.694, 19.159], [0.12, 2.009, 21.727], [2.649, 9.004, 21.926], [4.405, 6.845, 19.079], [9.372, 5.504, 23.314], [6.784, 3.754, 22.218], [5.369, 2.009, 21.734], [2.095, 9.222, 14.629], [0.64, 5.816, 18.283], [2.975, 7.254, 23.739], [0.433, 8.922, 19.501], [2.648, 5.504, 21.927], [6.069, 1.304, 14.567], [8.954, 8.251, 14.101], [1.367, 2.97, 15.333], [9.72, 9.739, 12.563], [8.241, 6.965, 16.351], [2.998, 0.496, 17.319], [1.986, 5.216, 14.781], [8.835, 9.413, 16.413], [5.568, 2.995, 16.155], [6.516, 5.627, 13.017], [8.209, 5.442, 18.735], [9.487, 1.662, 15.389], [4.716, 7.26, 16.563], [10.134, 4.865, 16.058], [7.788, 2.952, 17.292], [9.258, 8.148, 18.72], [9.434, 3.238, 19.572], [5.268, 10.029, 12.624], [2.978, 6.236, 12.97], [8.289, 2.342, 13.653]]}, "structure_after_r2SCAN": {"cell_angstrom": [10.5, 10.5, 29.0], "elements": "O O Si Si O O O O O Si O O O Si Si Si O O Si O Si O O Si O Si O Si O O O O O O O Si Si O Si O Si Si Si O O O Si Si O Si O O O O Si O O Si O O O O O O Si O O O O O Si O Hf O O O O Hf Hf Hf O O O O O Hf O Hf O Hf O O O O Hf Hf O O Hf O O O Hf Hf Hf O O O O Hf O O Hf O O Hf Hf O O O O O O O O Hf O Hf O O O O Hf O O O Hf Hf O Hf O O Hf O O Pm Pm O O Eu O O Eu Pm O O Pm O O O O O Pm Pm", "tags": "01011100010100111110101100111011011000000010000101000001101110110101001122121222111121212111222212121112122211222112112212211112111212212221121211111111111111111111", "positions_angstrom": [[4.548, 9.423, 6.299], [9.839, 3.414, 9.381], [1.286, 8.733, 8.908], [0.2, 2.075, 9.811], [3.832, 1.632, 13.052], [2.546, 9.325, 12.596], [8.358, 1.677, 8.469], [8.595, 7.397, 7.763], [8.01, 4.345, 7.574], [4.669, 7.141, 10.139], [7.079, 8.586, 5.81], [9.79, 0.955, 10.517], [4.397, 6.359, 8.686], [4.321, 5.8, 7.19], [6.382, 9.183, 11.655], [8.365, 8.548, 17.097], [9.166, 8.832, 9.999], [8.36, 4.205, 11.821], [9.39, 5.441, 11.535], [0.946, 1.65, 8.451], [9.376, 7.426, 9.213], [2.76, 8.645, 8.221], [5.906, 1.297, 9.672], [4.056, 3.089, 12.38], [8.089, 6.135, 5.583], [7.242, 4.876, 6.23], [6.981, 8.085, 12.662], [4.313, 1.617, 9.767], [3.336, 7.957, 10.689], [6.336, 0.711, 5.327], [3.627, 0.258, 10.376], [5.159, 3.933, 13.165], [6.229, 2.314, 7.367], [5.791, 8.365, 10.315], [2.653, 3.985, 12.507], [0.662, 1.818, 6.84], [0.393, 9.435, 6.233], [3.767, 2.085, 8.301], [6.037, 2.273, 5.769], [2.039, 2.406, 6.265], [8.977, 3.139, 8.038], [6.831, 1.205, 8.367], [2.832, 9.5, 11.017], [0.237, 0.528, 5.934], [6.647, 10.227, 7.746], [4.456, 2.57, 5.628], [3.451, 2.866, 6.884], [9.142, 10.066, 11.062], [1.895, 8.942, 5.792], [1.126, 3.686, 11.962], [9.952, 2.892, 6.756], [6.951, 3.549, 5.258], [3.434, 4.455, 7.166], [9.718, 8.455, 5.64], [8.378, 7.651, 6.175], [4.236, 2.86, 10.787], [1.356, 2.582, 10.802], [3.227, 8.516, 6.647], [7.517, 10.286, 11.228], [0.491, 5.078, 11.427], [3.007, 6.024, 16.987], [3.613, 6.975, 6.319], [4.072, 10.308, 14.901], [4.901, 6.062, 11.311], [6.135, 9.835, 6.249], [8.901, 6.195, 10.15], [0.512, 7.299, 9.085], [9.121, 6.428, 12.787], [0.296, 9.447, 7.846], [5.799, 5.492, 6.623], [4.928, 0.608, 13.746], [1.387, 9.565, 10.271], [1.687, 0.588, 21.862], [5.522, 9.343, 21.383], [6.11, 5.526, 17.042], [0.319, 0.592, 23.335], [1.029, 2.215, 17.212], [9.524, 2.338, 22.962], [1.686, 7.588, 21.861], [9.524, 9.337, 22.965], [1.764, 7.699, 19.771], [1.294, 0.499, 19.81], [2.985, 2.164, 18.906], [5.127, 6.488, 14.348], [5.567, 7.591, 23.341], [1.258, 6.574, 15.971], [8.379, 0.588, 23.39], [6.182, 5.819, 19.053], [2.799, 2.338, 21.578], [10.055, 5.445, 19.375], [7.507, 4.433, 14.66], [4.344, 9.819, 18.081], [0.32, 7.591, 23.335], [8.379, 4.089, 23.389], [4.271, 9.337, 22.966], [6.936, 7.589, 21.867], [0.197, 3.08, 13.108], [0.272, 5.844, 21.378], [4.74, 2.752, 19.434], [8.047, 2.339, 21.579], [5.608, 2.237, 17.797], [1.391, 0.688, 15.16], [7.872, 2.34, 18.722], [1.686, 4.089, 21.861], [5.806, 9.32, 19.185], [8.378, 7.588, 23.392], [5.567, 0.59, 23.34], [8.048, 5.84, 21.578], [6.8, 8.805, 17.471], [8.313, 5.155, 16.396], [8.05, 9.338, 21.579], [5.568, 4.09, 23.341], [4.271, 5.838, 22.967], [1.503, 4.32, 19.718], [3.49, 2.81, 15.772], [4.272, 2.337, 22.968], [10.24, 0.688, 16.48], [6.837, 7.586, 19.84], [0.272, 9.343, 21.378], [5.521, 5.843, 21.384], [6.767, 3.881, 19.756], [0.319, 4.09, 23.333], [3.126, 4.089, 23.389], [9.474, 1.099, 18.368], [4.318, 4.657, 19.228], [0.849, 2.357, 19.151], [0.51, 8.169, 14.847], [6.936, 0.588, 21.868], [6.743, 0.636, 19.694], [1.231, 9.79, 17.356], [2.931, 7.886, 15.271], [3.127, 0.588, 23.39], [2.828, 6.043, 18.905], [0.272, 2.343, 21.376], [2.8, 9.339, 21.575], [4.566, 7.179, 18.8], [9.523, 5.838, 22.963], [6.935, 4.089, 21.867], [5.52, 2.344, 21.383], [2.063, 9.488, 14.467], [0.738, 6.239, 18.043], [3.126, 7.588, 23.388], [0.602, 9.231, 19.12], [2.799, 5.839, 21.577], [6.211, 1.46, 14.282], [8.933, 8.34, 13.956], [1.286, 3.27, 15.137], [9.738, 9.826, 12.528], [8.336, 7.238, 16.09], [3.184, 0.943, 16.978], [1.885, 5.458, 14.521], [8.87, 9.72, 16.057], [5.57, 3.438, 15.75], [6.681, 5.719, 12.815], [8.331, 5.757, 18.464], [9.55, 2.012, 15.252], [4.875, 7.49, 16.38], [10.246, 5.061, 15.964], [7.838, 3.294, 17.062], [9.376, 8.531, 18.379], [9.569, 3.526, 19.242], [5.294, 10.047, 12.522], [3.33, 6.423, 13.14], [8.344, 2.561, 13.517]]}, "notes_on_the_results": {"known_limit": "Where our DFT code holds a lanthanide's 4f shell in the core, it uses pslibrary's PAW files with an added f projector. That projector was set by agreement with VASP, so a repeat in VASP isn't wholly independent. "}, "run_times": ["melt and quench of 2 cells with the learned potential PET-MAD, 64 runs (164 atoms): 1,916 to 7,999 s each on 4 vCPUs (AMD EPYC, Intel Xeon).", "r²SCAN relaxation in VASP, 128 runs (164 atoms): 861 to 7,116 s each on 16 vCPUs (AMD EPYC, Intel Xeon).", "HSE06 single point in VASP, 4 runs (164 atoms): 1,146 to 2,007 s each on 16 vCPUs (AMD EPYC)."]}